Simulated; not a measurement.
{"formula": "Ni2RhIr3", "space_group": "C2/c", "property": "Bader charges", "method": {"name": "r²SCAN, with Bader's analysis of the density", "program": "our DFT code", "known_error": "In our tests on over 100 crystals, our DFT code's and VASP's mean charges of an element differed by 0.01 e in the median, and by about 0.3 e at most, in perchlorates, where our DFT code's match a calculation with all the electrons."}, "notes": ["Sites are numbered by element in the order of the structure's list, and are given only where an element's atoms differ by 0.05 e or more.", "A Bader charge is not an oxidation state: in a salt it's usually smaller, and in an alloy it also counts how the atoms share the space.", "Our own script averages the atoms' charges, and gives any maximum of the density on a bond between two like atoms of a non-metal or metalloid to those atoms.", "Electrons between the atoms, as in an electride, count as an atom's unless the density has a maximum there.", "The values leave out spin–orbit coupling."], "caution": "The crystal's structure or ground state is in some doubt; see the notes after the results.", "structure": {"cell": {"a": 12.927, "b": 5.25, "c": 4.599, "beta": 90.38}, "sites": [["Ni", "8f", 0.1685, 0.1233, 0.0844], ["Rh", "4e", 0, 0.8754, 0.25], ["Ir", "4e", 0, 0.3709, 0.25], ["Ir", "8f", 0.1692, 0.3768, 0.5826]], "relaxed_in": "r²SCAN", "starting_structure": "a calculated one from the Alexandria database"}, "values": {"mean_charges_e": {"Ni": 0.26, "Rh": 0.0, "Ir": -0.17}, "charges_of_unlike_sites_e": {"Ir1": -0.13, "Ir2": -0.2}, "mean_basin_volumes_Å3": {"Ni": 10.0, "Rh": 13.3, "Ir": 14.9}}, "ground_state": {"method": "r²SCAN", "program": "our DFT code", "energy_above_hull_meV_per_atom": 37, "magnetic_order": "ferromagnetic", "kind_of_order_is_decided_in_this_method": false}, "notes_on_the_results": {"notes": ["The remaining notes are on the crystal's structure and ground state.", "The magnetic order is undecided, since the lowest states are too close to rank with confidence. DFT often gives a metal weak moments that the real one lacks, so this one's may not be real."]}, "run_times": {"this_property": ["Our DFT code, r²SCAN single point with Bader charges (12 atoms, 576 k-points, spin-polarised): 95 s on 16 vCPUs (AMD EPYC)."]}}